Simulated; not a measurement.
{"formula": "Ba4CaPo5", "space_group": "R-3m", "property": "Bader charges", "method": {"name": "r²SCAN+rVV10, with Bader's analysis of the density", "program": "our DFT code", "known_error": "In our tests on over 100 crystals, our DFT code's and VASP's mean charges of an element differed by 0.01 e in the median, and by about 0.3 e at most, in perchlorates, where our DFT code's match a calculation with all the electrons."}, "notes": ["Sites are numbered by element in the order of the structure's list, and are given only where an element's atoms differ by 0.05 e or more.", "A Bader charge is not an oxidation state: in a salt it's usually smaller, and in an alloy it also counts how the atoms share the space.", "Our own script averages the atoms' charges, and gives any maximum of the density on a bond between two like atoms of a non-metal or metalloid to those atoms.", "The values leave out spin–orbit coupling.", "The remaining notes are on the crystal's structure and ground state.", "Nearly all the compounds of Po from which the hull is built are copies of like elements' compounds, so a missing competing phase is likelier than usual.", "Without spin–orbit coupling, the gap in r²SCAN+rVV10 of a compound of Pb, Bi or Po can be far wider than the real one, as it is in PbTe and Bi₂Te₃.", "With spin–orbit coupling a gap in r²SCAN+rVV10 is usually too narrow, so it needn't be nearer the real one than the gap without."], "structure": {"cell": {"a": 4.962, "c": 60.881}, "sites": [["Ba", "6c", 0, 0, 0.2012], ["Ba", "6c", 0, 0, 0.3964], ["Ca", "3a", 0, 0, 0], ["Po", "3b", 0, 0, 0.5], ["Po", "6c", 0, 0, 0.0976], ["Po", "6c", 0, 0, 0.305]], "relaxed_in": "r²SCAN+rVV10", "starting_structure": "a guess, made by putting other elements into another crystal's structure, with its cell estimated from like compounds, by learned potentials and a fit to DFT's volumes"}, "values": {"mean_charges_e": {"Ba": 1.37, "Ca": 1.47, "Po": -1.39}, "charges_of_unlike_sites_e": {"Po1": -1.37, "Po2": -1.37, "Po3": -1.42}, "mean_basin_volumes_Å3": {"Ba": 30.2, "Ca": 16.4, "Po": 59.1}}, "ground_state": {"method": "r²SCAN+rVV10", "program": "our DFT code", "energy_above_hull_meV_per_atom": 15, "magnetic_order": "none"}, "run_times": {"this_property": ["Our DFT code, r²SCAN+rVV10 single point with Bader charges (10 atoms, 121 k-points): 89 s on 4 vCPUs (Intel Xeon)."]}}